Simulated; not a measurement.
{"what": "The passage of one Cs atom through monolayer 1H-MoTe₂ with no defect.", "series": ["Metals through monolayer 1H-MoTe₂ with no defect (the metal changes)", "Cs through openings in monolayer 1H-MoTe₂ (the opening changes)", "Cs through sheets with no defect (the sheet changes)"], "method": "Plane-wave PAW DFT in our DFT code, with a smooth cutoff about 450 eV, Gaussian smearing of 0.01 eV, a dipole correction and a search for lower electronic states at each minimum and top. Structures, and every value that names no other method, are from r²SCAN+rVV10 on Γ alone, at its own lattice constant. The values of HSE06+rVV10, rev-vdW-DF2, RPBE are single points at those structures, and not their own minima or saddles. HSE06's rVV10 has our DFT code's own fitted damping. RPBE has no dispersion. Each value under energies includes the change that r²SCAN+rVV10 gave on a Γ-centred 3×3 k-mesh. The periodic cell is neutral, with one guest, and the sheet free-standing, with no substrate, metal film or field. Energies are static, with no zero-point or thermal terms, and with collinear spin and no spin–orbit coupling.", "search": "The learned potential PET-MAD-S 1.6 proposed the structures: it dropped the atom on up to ten spots of each face (or of one, where they're alike) and put it at 16 random places in the sheet, all within 2.6 Å of the cell's middle, and relaxed 6 ways through, of which 1 had its minima relaxed in DFT. The minima and tops given here were then relaxed in r²SCAN+rVV10, with every atom free and the cell fixed, the tops by a climbing elastic band. The atom was also dropped on any of the usual sites that those lacked in r²SCAN+rVV10 itself. The path is the lowest over all those hops, which may be joined through copies by symmetry. Hops that looked far lower than the highest weren't climbed. No path was tried on which the atom stays behind in place of one of the sheet's, so a lower route may exist.", "lab_check": "The barriers are unchecked, as we found no measured one for a metal's passage through a known opening. Against related measurements, mostly on supported sheets or bulk crystals, r²SCAN+rVV10 missed two of our marks. Taking a top under the free atom's energy plus 0.3 eV as passable, it gave 4 of 5 reported outcomes (3 of them inferred with DFT's help), but not the only one that was blocked, Au at bilayer silica. For K on graphene it gave a binding 46% (0.46 eV) stronger, and a height just over 7% lower, than those on graphite, against marks of 25% and 7%. It met our marks on 6 bond lengths in graphene's holes (1.2% off on average; 4 are EXAFS fits of N-doped carbon powders) and on adatoms' sites and magnetism (5 of 6 right, but not Co's site).", "known_errors": "The search can miss a lower path or minimum. A second one, with other random starts and twice the effort, moved 5 of 58 random cases' barriers by over 0.1 eV: one down by 0.4 eV (53%), and four up by 8 to 14%. Another learned potential led DFT to a barrier over 0.1 eV lower in 2 of 27 (by 4 to 5%), and to such a deeper minimum in 1 of 28 (by 7% of its binding). Cells about twice as large moved 10 barriers by 0.05 eV on average (1.5% of their mean, but 45% of the smallest), and their binding energies by up to 7%, though the cases that depend most on the k-mesh weren't among them. In 4 cases VASP, on the same structures, differed by up to 0.02 eV in the barrier (at most 8%) and up to 0.13 eV in the binding energy (29% of that one).", "definitions": "A minimum counts if the guest has pulled none of the sheet's atoms from its place, or else only where no other was found. A landing is the lowest such one that an atom dropped from that side relaxed into, which can lie within the sheet, or at which the proposed paths stopped at over 2.3 Å from the middle on that side, if the way from there has the same top. A barrier is the path's top over that landing, so it leaves out the energy to get away again afterwards. The binding energy is the free atom's and the empty sheet's, less that of the deepest minimum that counts, which needn't lie on the path. A height is over the sheet's middle plane, as that lies about the atom. The solid metal is bcc Cs.", "empty_sheet": {"cell": "Mo21Te42", "unstrained_lattice_constant_A": 3.54, "faces_are_alike": true, "widest_straight_channel_radius_to_the_nuclei_A": 2.04, "cell_moment_muB": {"r²SCAN+rVV10": 0.0, "HSE06+rVV10": 0.0, "rev-vdW-DF2": 0.0, "RPBE": 0.0}, "highest_filled_and_lowest_empty_level_from_the_upper_vacuum_eV": {"r²SCAN+rVV10": [-5.07, -3.9], "HSE06+rVV10": [-5.31, -3.77]}}, "free_atom_moment_muB": {"r²SCAN+rVV10": 1.0, "HSE06+rVV10": 1.0, "rev-vdW-DF2": 1.0, "RPBE": 1.0}, "energies": {"barrier_from_above_eV": {"r²SCAN+rVV10": 7.36, "HSE06+rVV10": 6.67, "rev-vdW-DF2": 7.16, "RPBE": 7.61}, "binding_energy_eV": {"r²SCAN+rVV10": 1.76, "HSE06+rVV10": 1.83, "rev-vdW-DF2": 1.42, "RPBE": 0.98}, "top_over_the_free_atom_eV": {"r²SCAN+rVV10": 5.64, "HSE06+rVV10": 4.89, "rev-vdW-DF2": 5.77, "RPBE": 6.65}, "top_over_the_deepest_minimum_eV": {"r²SCAN+rVV10": 7.4, "HSE06+rVV10": 6.71, "rev-vdW-DF2": 7.19, "RPBE": 7.63}, "deepest_minimum_over_the_solid_metal_eV": {"r²SCAN+rVV10": -0.98}, "top_over_the_solid_metal_eV": {"r²SCAN+rVV10": 6.42}}, "agreement": {"barrier_from_above": "The 4 functionals span 0.94 eV (13% of r²SCAN+rVV10's value), and agree on the sign.", "binding_energy": "The 4 functionals span 0.85 eV (48% of r²SCAN+rVV10's value), and agree on the sign.", "top_over_the_free_atom": "The 4 functionals span 1.76 eV (31% of r²SCAN+rVV10's value), and agree on the sign."}, "rates": {"about": "log₁₀ of the passages a second of an atom at the upper landing, by Arrhenius's law with an assumed, and not calculated, attempt frequency of 10¹³ per second. It leaves out getting away on the far side, and the atom's leaving by easier ways.", "at_100_C": {"r²SCAN+rVV10": -86.4, "HSE06+rVV10": -77.1, "rev-vdW-DF2": -83.7, "RPBE": -89.8, "spread_in_decades": 12.7}, "at_400_C": {"r²SCAN+rVV10": -42.1, "HSE06+rVV10": -36.9, "rev-vdW-DF2": -40.6, "RPBE": -44.0, "spread_in_decades": 7.0}}, "landing_from_above": {"height_A": 4.9, "nearest_neighbours_A": {"Te": [3.74, 3.74, 3.75]}, "guest_hirshfeld_moment_muB": 0.0, "guest_bader_charge_e": 0.88, "largest_move_of_a_sheet_atom_A": 0.04, "cell_moment_muB": {"r²SCAN+rVV10": 1.0, "HSE06+rVV10": 1.0, "rev-vdW-DF2": 1.0, "RPBE": 1.0}, "about_the_moments": "On the finer k-mesh r²SCAN+rVV10 gives the cell 0.78 μB, so these moments, and the splitting of any levels, come partly from the coarser one.", "highest_filled_and_lowest_empty_level_from_the_upper_vacuum_eV": {"r²SCAN+rVV10": [-2.77, -2.64], "HSE06+rVV10": [-2.98, -2.57]}}, "deepest_minimum": {"height_A": -4.86, "nearest_neighbours_A": {"Te": [3.72, 3.73, 3.73]}, "guest_hirshfeld_moment_muB": 0.0, "guest_bader_charge_e": 0.87, "largest_move_of_a_sheet_atom_A": 0.04, "cell_moment_muB": {"r²SCAN+rVV10": 1.0, "HSE06+rVV10": 1.0, "rev-vdW-DF2": 1.0, "RPBE": 1.0}, "about_the_moments": "On the finer k-mesh r²SCAN+rVV10 gives the cell 0.78 μB, so these moments, and the splitting of any levels, come partly from the coarser one.", "highest_filled_and_lowest_empty_level_from_the_upper_vacuum_eV": {"r²SCAN+rVV10": [-4.06, -3.92], "HSE06+rVV10": [-4.25, -3.84]}}, "top_of_the_path": {"height_A": 1.15, "nearest_neighbours_A": {"Mo": [2.75, 3.53, 3.54, 4.0], "Te": [2.9, 3.14, 3.14, 3.35, 3.78, 3.79, 3.87, 3.87]}, "guest_hirshfeld_moment_muB": 0.03, "guest_bader_charge_e": 0.54, "sheet_bonds_opened": ["Mo–Te from 2.72 to 5.64 Å", "Mo–Te from 2.72 to 4.52 Å"], "sheet_bonds_made": ["Mo–Mo from 3.54 to 2.62 Å", "Mo–Mo from 3.54 to 2.62 Å", "Mo–Te from 4.46 to 2.74 Å", "Mo–Te from 4.46 to 2.90 Å"], "largest_move_of_a_sheet_atom_A": 1.86, "cell_moment_muB": {"r²SCAN+rVV10": 1.0, "HSE06+rVV10": 1.0, "rev-vdW-DF2": 1.0, "RPBE": 1.0}, "highest_filled_and_lowest_empty_level_from_the_upper_vacuum_eV": {"r²SCAN+rVV10": [-4.62, -4.16], "HSE06+rVV10": [-4.92, -4.17]}, "energy_of_bending_the_sheet_alone_eV": 6.04}, "path": {"about": "From above to below, in r²SCAN+rVV10, without the finer mesh. Energies count from the landing from above, and the images' include the smearing's entropy.", "steps": [{"minimum_eV": 0.0, "height_A": 4.9, "nearest_neighbours_A": {"Te": [3.74, 3.74, 3.75]}}, {"hop": "not climbed, as it looked far lower than the highest"}, {"minimum_eV": 1.83, "height_A": 4.82, "nearest_neighbours_A": {"Te": [3.65, 3.74, 3.75]}}, {"hop": "climbed", "top_eV": 7.37, "images_height_A": [4.82, 4.56, 3.96, 3.25, 2.48, 1.76, 1.15, 0.48, 0.0], "images_eV": [1.83, 2.08, 3.1, 4.7, 6.41, 7.33, 7.39, 7.33, 7.27], "images_cell_moment_muB": [1.0, 1.0, 1.0, 1.0, 1.0, 1.0, 1.0, 1.0, 1.0]}, {"minimum_eV": 7.27, "height_A": 0.0, "nearest_neighbours_A": {"Mo": [2.61, 3.16, 3.17, 3.77, 3.81], "Te": [3.11, 3.11, 3.36, 3.36, 3.37, 3.37, 4.01]}}, {"hop": "a copy of another by symmetry", "top_eV": 7.37, "images_height_A": [-0.0, -0.48, -1.15, -1.76, -2.48, -3.25, -3.96, -4.56, -4.82], "images_eV": [7.27, 7.33, 7.39, 7.33, 6.41, 4.7, 3.1, 2.08, 1.83], "images_cell_moment_muB": [1.0, 1.0, 1.0, 1.0, 1.0, 1.0, 1.0, 1.0, 1.0]}, {"minimum_eV": 1.83, "height_A": -4.82, "nearest_neighbours_A": {"Te": [3.65, 3.74, 3.75]}}, {"hop": "not climbed, as it looked far lower than the highest"}, {"minimum_eV": 0.0, "height_A": -4.9, "nearest_neighbours_A": {"Te": [3.74, 3.74, 3.75]}}]}, "structures": {"about": "Cartesian positions in Å, from r²SCAN+rVV10, of the guest and of 24 of the sheet's atoms about its way.", "cell": [[15.928, 3.065, 0.0], [-10.619, 12.261, 0.0], [0.0, 0.0, 18.0]], "empty": ["Mo 0.00 2.04 0.00", "Te 1.77 1.02 1.80", "Te 1.77 1.02 -1.80", "Mo -1.77 5.11 0.00", "Te 0.00 4.09 1.80", "Te 0.00 4.09 -1.80", "Mo 3.54 2.04 0.00", "Mo 1.77 5.11 0.00", "Te 3.54 4.09 1.80", "Te 3.54 4.09 -1.80", "Te -3.54 -2.04 1.80", "Te -3.54 -2.04 -1.80", "Mo 0.00 -4.09 0.00", "Mo -1.77 -1.02 0.00", "Te 0.00 -2.04 1.80", "Te 0.00 -2.04 -1.80", "Mo -3.54 2.04 0.00", "Te -1.77 1.02 1.80", "Te -1.77 1.02 -1.80", "Te -3.54 4.09 1.80", "Te -3.54 4.09 -1.80", "Mo 1.77 -1.02 0.00", "Te 3.54 -2.04 1.80", "Te 3.54 -2.04 -1.80"], "landing_from_above": ["Cs -0.01 0.01 4.89", "Mo 0.00 2.06 0.00", "Te 1.79 1.03 1.77", "Te 1.78 1.03 -1.79", "Mo -1.78 5.11 0.00", "Te 0.00 4.09 1.79", "Te 0.00 4.09 -1.79", "Mo 3.56 2.06 0.00", "Mo 1.77 5.11 0.00", "Te 3.55 4.09 1.79", "Te 3.54 4.09 -1.79", "Te -3.54 -2.05 1.79", "Te -3.54 -2.05 -1.79", "Mo 0.00 -4.11 0.00", "Mo -1.78 -1.03 0.00", "Te 0.00 -2.06 1.77", "Te 0.00 -2.05 -1.79", "Mo -3.56 2.06 0.00", "Te -1.79 1.03 1.76", "Te -1.78 1.03 -1.79", "Te -3.55 4.09 1.80", "Te -3.55 4.09 -1.80", "Mo 1.78 -1.03 0.00", "Te 3.55 -2.05 1.80", "Te 3.55 -2.05 -1.79"], "deepest_minimum": ["Cs -1.77 -1.02 -4.86", "Mo 0.02 2.05 0.00", "Te 1.78 1.03 1.80", "Te 1.78 1.03 -1.80", "Mo -1.77 5.11 0.00", "Te 0.00 4.09 1.80", "Te 0.00 4.10 -1.79", "Mo 3.54 2.04 -0.01", "Mo 1.77 5.11 0.00", "Te 3.54 4.09 1.79", "Te 3.54 4.09 -1.80", "Te -3.54 -2.05 1.78", "Te -3.56 -2.06 -1.77", "Mo 0.00 -4.11 0.00", "Mo -1.77 -1.02 -0.01", "Te 0.00 -2.05 1.78", "Te 0.02 -2.06 -1.77", "Mo -3.56 2.05 0.00", "Te -1.77 1.03 1.78", "Te -1.77 1.05 -1.77", "Te -3.54 4.09 1.79", "Te -3.55 4.10 -1.79", "Mo 1.79 -1.01 0.00", "Te 3.55 -2.04 1.79", "Te 3.55 -2.04 -1.79"], "top_of_the_path": ["Cs -0.58 1.71 1.39", "Mo 1.59 2.97 0.26", "Te 2.39 0.86 1.98", "Te 1.81 0.98 -1.56", "Mo -1.82 5.29 0.10", "Te 0.17 4.72 1.96", "Te -0.02 4.14 -1.57", "Mo 3.95 1.86 0.01", "Mo 1.83 5.57 -0.01", "Te 3.57 4.13 1.76", "Te 3.42 4.02 -1.72", "Te -3.81 -2.36 1.83", "Te -3.61 -2.11 -1.86", "Mo 0.02 -4.03 -0.01", "Mo -2.08 -1.23 0.15", "Te -0.03 -2.00 1.84", "Te -0.05 -1.89 -1.64", "Mo -3.88 1.88 0.12", "Te -2.91 0.39 2.49", "Te -2.01 0.90 -1.52", "Te -3.56 4.00 1.83", "Te -3.50 3.96 -1.66", "Mo 1.96 -1.14 0.13", "Te 3.71 -2.16 1.87", "Te 3.56 -2.07 -1.82"]}, "run_times": ["relaxation with r²SCAN+rVV10 in our DFT code (3 atoms): 9 s on 8 vCPUs (AMD EPYC).", "starting structures, relaxed by the learned potential PET-MAD-S 1.6 (63 atoms): 33 s on 4 vCPUs (AMD EPYC).", "r²SCAN+rVV10 relaxations in our DFT code, with searches for lower electronic states, 7 runs (63 to 64 atoms): 117 to 849 s each on 16 vCPUs (AMD EPYC, AMD EPYC 9755, Intel Xeon).", "a search for resting places and paths, by the learned potential PET-MAD-S 1.6 (64 atoms): 870 s on 8 vCPUs (AMD EPYC).", "r²SCAN+rVV10 climbing elastic band in our DFT code, with a search for lower electronic states at its top (64 atoms): 2,109 s on 16 vCPUs (AMD EPYC).", "single points in our DFT code, with searches for lower electronic states, by r²SCAN+rVV10, rev-vdW-DF2, RPBE, 5 runs (1 to 64 atoms): 65 to 3,860 s each on 16 vCPUs (AMD EPYC, Intel Xeon).", "HSE06+rVV10 single point in our DFT code, started from r²SCAN+rVV10's, with searches for lower electronic states, 3 runs (64 atoms): 82 to 114 s each on one H100.", "single points in our DFT code, with searches for lower electronic states, by r²SCAN+rVV10 (63 atoms): 318 s on 16 vCPUs (AMD EPYC).", "HSE06+rVV10 single point in our DFT code, started from r²SCAN+rVV10's, with searches for lower electronic states, 2 runs (1 to 63 atoms): 26 to 39 s each on one H200.", "r²SCAN+rVV10 relaxation of the solid metal in our DFT code (1 atoms): 25 s on 8 vCPUs (Intel Xeon)."]}